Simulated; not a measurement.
{"formula": "BaTeO3", "space_group": "P2_1/c", "property": "band gap", "method": {"name": "HSE06, without phonons or spin–orbit coupling, but for the values that name the coupling", "program": "dft", "known_error": "In our tests on crystals other than halides to which it gave 4 to 6 eV, HSE06 missed 14 measured band gaps by 0.4 eV on average, nearly always too narrow, and 28 edges of absorption by as much, either way."}, "notes": ["The change that spin–orbit coupling makes to the gap is from HSE06 made self-consistent with it.", "Coordinates of k are in the reciprocal axes of the conventional cell."], "caution": "The crystal's structure or ground state is in some doubt; see the notes after the results.", "values": {"band_gap_eV": 5.08, "gap_type": "direct", "valence_top_at": "Γ", "conduction_bottom_at": "Γ", "least_direct_gap_eV": 5.08, "band_gap_with_spin_orbit_eV": 5.06, "least_direct_gap_with_spin_orbit_eV": 5.06}, "measured": ["Measured: band gap 4.2 eV (powder, diffuse reflectance).", "Measured: smallest direct gap 4.3 eV (powder, diffuse reflectance)."], "structure": {"cell": {"a": 6.072, "b": 6.828, "c": 8.601, "beta": 93.73}, "sites": [["Ba", "4e", 0.1256, 0.2259, 0.1709], ["Te", "4e", 0.3698, 0.7081, 0.0793], ["O", "4e", 0.1054, 0.6513, 0.595], ["O", "4e", 0.3577, -0.074, 0.7693], ["O", "4e", 0.2469, 0.5096, 0.9485]], "relaxed_in": "r²SCAN+rVV10", "starting_structure": "a calculated one from the Alexandria database"}, "ground_state": {"method": "r²SCAN+rVV10", "program": "dft", "energy_above_hull_meV_per_atom": 34, "band_gap_eV": 4.22, "band_gap_with_spin_orbit_eV": 4.2, "magnetic_order": "none"}, "notes_on_the_results": {"notes": ["The conduction bands are as low at a point near k = (0.01, 0.08, 0.2), to within 0.01 eV.", "The remaining notes are on the crystal's structure and ground state.", "The crystal's relaxation moved far from the starting structure.", "The crystal's strongest bonds, judged by their lengths, formed layers before its relaxation, and now form a three-dimensional network.", "The crystal lies 34 meV per atom above another structure of this formula, a measured one (COD 1524714) in space group P2_1/m."]}, "run_times": {"this_property": ["HSE06 single point with band energies, 2 runs (20 atoms): 11 s (12 k-points, bands at 1 k-point) and 20 s (18 k-points, bands at 9 k-points) on 16 vCPUs (AMD EPYC).", "HSE06+SOC single point with band energies (20 atoms, 12 k-points, bands at 1 k-point): 38 s on 32 vCPUs (AMD EPYC).", "Together these used 29 vCPU-minutes."]}}